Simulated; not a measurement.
{"material": "Ta₂Ni on α-Ga₂O₃(0001)", "family": "contacts to zinc oxide and gallium oxide", "design": {"semiconductor": "alpha-Ga2O3", "face": "(0001)", "contact": "Ta2Ni"}, "name": "Ta₂Ni on α-Ga₂O₃(0001)", "semiconductor": "alpha-Ga2O3", "semiconductor_face": "(0001)", "contact": "Ta2Ni", "contact_structure": "relaxed from COD 1524530", "contact_space_group": "I4/mcm", "spin": "none, so any magnetic order is left out", "terminating_element": null, "segregated_element": null, "method": "Periodic cells of alternating semiconductor and contact, each with two interfaces and its own orientation of the contact, which takes the strain. The learned potential PET-MAD chose each cell's endings and arrangement. Our DFT code then relaxed all but the semiconductor's middle in r²SCAN (PAW, 480 eV). A barrier joins r²SCAN's Fermi level to the bulk's HSE06 band edges through the electrostatic potential in that middle, with spin–orbit coupling in the valence edge. It and the interface energy are means of the cell's two interfaces. The interface energy is against the bulk semiconductor and the strained contact, whose strain energy is the learned potential's, at the chemical potentials given, which are in the middle of any range that is left free, and against the pure element for any added atoms. That with no reservoir has each cell at the potentials that favour it least, of those that the two crystals allow. A relaxation has settled once its forces are under 0.12 eV/Å and the next step promises under 0.03 eV, or once they are under 0.35 eV/Å and two steps have gained under 0.03 eV.", "check_against_measurements": {"summary": "This method failed its comparison with measurements on such contacts. Against published electron barriers of 28 contacts on ZnO and β-Ga₂O₃, it was 0.57 eV off (root mean square), and 0.28 eV too low on average. The difference between two contacts was 0.75 eV off, which is worse than the 0.25 eV of predicting none, as it makes barriers vary with the metal far more than measured ones do. Compounds and interface energies are unchecked. That comparison came before the search was made to favour stoichiometric faces, and a rerun of most of its cases was still worse than predicting none. The calculated gaps of ZnO and β-Ga₂O₃ are only 2.50 and 4.19 eV, against a measured 3.35 (as quoted in Allen's thesis, University of Canterbury, 2008) and 4.88 (as quoted by Mock et al., Physical Review B 96, 245205, 2017), so hole barriers are probably too low. So these values are this method's, and aren't known to be a real contact's.", "properties": {}}, "notes": ["every interface is clean and at 0 K; the search lets the outer 3 to 4 Å of each crystal mix, which for a reactive metal can take up most or all of the contact, as that may be only 11 Å thick", "the search is short and can miss the lowest arrangement, and the barriers have no image lowering or band bending", "the k-mesh is shifted to leave out the zone's centre, so states at a band's very edge aren't sampled; a negative barrier means that the Fermi level lies in the band, and its size is rough", "VASP supplied the band edges' small steps from the k-mesh to the true extrema, and the spin–orbit shift", "in choosing the cells, any more or less O than a stoichiometric face has was priced at whichever end of the semiconductor's range of chemical potentials favours it least"], "caution": "Some of these results are doubtful; see the notes after them.", "electron_barrier_eV": -0.01, "hole_barrier_eV": 4.63, "hse06_band_gap_eV": 4.62, "interface_energy_J_per_m2": -2.16, "interface_energy_with_no_reservoir_J_per_m2": 0.42, "values_are": "means over the cells", "cells_without_a_result": 0, "barrier_standard_error_eV": 0.65, "barrier_standard_error_is": "from the difference between a cell's two interfaces", "chemical_potentials_against_the_elements_eV": {"Ga": -2.59, "O": -1.72, "Ta": -0.19, "Ni": -0.38}, "cells": [{"contact_face": "(110)", "contact_strains_percent": [2.9, -1.4], "area_angstrom2": 43.0, "formula": "Ga35Ni12O60Ta29", "electron_barrier_eV": -0.01, "hole_barrier_eV": 4.63, "interface_energy_J_per_m2": -2.16, "rough_electron_barriers_at_the_semiconductors_upper_and_lower_faces_from_the_field_in_its_middle_eV": [-0.66, 0.64], "k_mesh": [6, 4, 1], "largest_force_eV_per_angstrom": 0.127, "relaxation_settled": true, "thickest_mixed_layer_angstrom": 0.3, "contact_atoms": 41, "contact_atoms_over_3.6_angstrom_from_the_semiconductors": 24, "structure_from_the_learned_potential": {"lattice_angstrom": [[4.984, 0.0, 0.0], [0.0, 8.633, 0.0], [1.373, 2.75, 36.001]], "species": ["Ta", "Ta", "Ni", "Ni", "Ni", "Ni", "Ta", "Ta", "Ta", "Ta", "Ta", "Ta", "O", "O", "O", "O", "O", "O", "Ta", "Ga", "Ga", "Ga", "O", "O", "O", "O", "O", "O", "Ga", "Ga", "Ga", "Ga", "O", "O", "O", "O", "O", "O", "Ga", "Ga", "Ga", "Ga", "O", "O", "O", "O", "O", "O", "Ga", "Ga", "Ga", "Ga", "O", "O", "O", "O", "O", "O", "Ga", "Ga", "Ga", "Ga", "O", "O", "O", "O", "O", "O", "Ga", "Ga", "Ga", "Ga", "O", "O", "O", "O", "O", "O", "Ga", "Ga", "Ga", "Ga", "O", "O", "O", "O", "O", "O", "Ga", "Ga", "Ga", "Ga", "O", "O", "O", "O", "O", "O", "Ga", "Ga", "Ga", "Ga", "O", "O", "O", "O", "O", "O", "Ta", "Ta", "Ta", "Ta", "Ta", "Ta", "Ni", "Ni", "Ni", "Ni", "Ta", "Ta", "Ta", "Ta", "Ta", "Ta", "Ta", "Ta", "Ni", "Ni", "Ni", "Ni", "Ta", "Ta", "Ta", "Ta", "Ta", "Ta"], "cartesian_positions_angstrom": [[4.992, 1.468, -15.494], [2.523, 5.783, -15.458], [3.771, 7.979, -14.733], [1.25, 7.95, -14.727], [3.755, 3.618, -14.713], [1.261, 3.641, -14.72], [5.021, 5.794, -13.99], [2.473, 1.481, -13.964], [2.57, 7.222, -12.68], [0.04, 2.814, -12.652], [2.544, 4.343, -12.54], [0.053, 0.064, -12.511], [0.832, 4.332, -11.389], [0.991, 7.214, -11.253], [3.29, 5.836, -11.228], [3.431, 8.352, -11.085], [3.557, 3.138, -11.072], [0.546, 1.543, -11.014], [2.5, 1.462, -10.829], [0.034, 5.776, -10.374], [2.526, 7.169, -9.693], [4.943, 2.889, -9.573], [1.718, 0.15, -9.091], [1.767, 2.795, -9.107], [3.932, 1.411, -9.022], [1.533, 5.742, -8.994], [4.264, 7.042, -8.95], [4.256, 4.495, -8.937], [0.011, 0.003, -8.162], [2.494, 4.319, -8.122], [2.498, 1.427, -7.601], [4.982, 5.766, -7.492], [0.752, 1.338, -6.832], [3.257, 2.997, -6.795], [3.472, 8.623, -6.779], [0.781, 7.342, -6.76], [0.984, 4.303, -6.758], [3.236, 5.631, -6.732], [-0.004, 2.87, -5.893], [2.498, 7.206, -5.881], [4.983, -0.004, -5.31], [2.489, 4.32, -5.289], [1.737, 8.519, -4.521], [4.225, 1.566, -4.528], [1.517, 2.867, -4.521], [4.232, 4.187, -4.514], [1.726, 5.888, -4.506], [4.009, 7.192, -4.511], [2.492, 1.439, -3.657], [0.0, 5.755, -3.657], [0.0, 2.878, -3.064], [2.492, 7.194, -3.064], [0.757, 4.445, -2.24], [3.249, 2.75, -2.24], [0.979, 1.439, -2.24], [3.249, 0.128, -2.24], [0.757, 7.066, -2.24], [3.471, 5.755, -2.24], [2.492, 4.316, -1.417], [0.0, 0.0, -1.417], [2.492, 1.439, -0.823], [0.0, 5.755, -0.823], [4.228, 1.311, 0.0], [1.736, 3.006, 0.0], [4.005, 4.316, 0.0], [1.736, 5.627, 0.0], [4.228, 7.322, 0.0], [1.513, 8.633, 0.0], [0.0, 2.878, 0.823], [2.492, 7.194, 0.823], [2.492, 4.316, 1.417], [4.984, 8.633, 1.417], [3.249, 5.884, 2.24], [0.757, 4.188, 2.24], [3.471, 2.878, 2.24], [0.757, 1.567, 2.24], [3.249, 8.505, 2.24], [0.979, 7.194, 2.24], [0.0, 5.755, 3.064], [2.492, 1.439, 3.064], [0.0, 2.878, 3.657], [2.492, 7.194, 3.657], [1.723, 2.767, 4.532], [4.242, 4.427, 4.545], [1.493, 5.766, 4.541], [4.215, 7.084, 4.532], [1.749, 0.111, 4.546], [3.986, 1.45, 4.541], [2.495, 4.331, 5.294], [4.987, 8.648, 5.294], [-0.025, 5.762, 5.898], [2.467, 1.445, 5.898], [3.222, 5.645, 6.697], [0.73, 1.328, 6.697], [3.168, 2.987, 6.82], [0.676, 7.303, 6.82], [3.448, 0.019, 6.873], [0.956, 4.335, 6.873], [4.913, 2.904, 7.512], [2.421, 7.22, 7.512], [2.454, 4.363, 8.159], [4.946, 0.047, 8.159], [4.186, 4.26, 8.997], [1.693, 8.576, 8.997], [4.738, 1.752, 9.016], [2.246, 6.069, 9.016], [1.935, 3.205, 9.668], [4.427, 7.521, 9.668], [3.947, 5.656, 10.542], [1.455, 1.338, 10.542], [1.375, 7.143, 10.587], [3.867, 2.826, 10.587], [3.895, 8.556, 11.725], [1.402, 4.24, 11.725], [2.636, 6.389, 12.613], [0.144, 2.072, 12.613], [0.141, 6.379, 12.652], [2.634, 2.062, 12.652], [1.373, 8.546, 13.34], [3.865, 4.23, 13.337], [3.88, 7.174, 14.777], [1.388, 2.858, 14.774], [1.393, 5.606, 14.776], [3.885, 1.29, 14.778], [3.879, 4.228, 16.144], [1.388, 8.543, 16.153], [0.143, 6.386, 16.94], [2.635, 2.067, 16.94], [2.636, 6.387, 16.944], [0.144, 2.068, 16.94], [3.881, 8.543, 17.748], [1.387, 4.228, 17.723], [1.388, 7.168, 19.12], [3.882, 2.839, 19.102], [3.882, 5.614, 19.102], [1.388, 1.281, 19.108]]}, "structure_relaxed_in_r2scan": {"lattice_angstrom": [[4.984, 0.0, 0.0], [0.0, 8.633, 0.0], [1.369, 2.822, 36.008]], "species": ["Ta", "Ta", "Ni", "Ni", "Ni", "Ni", "Ta", "Ta", "Ta", "Ta", "Ta", "Ta", "O", "O", "O", "O", "O", "O", "Ta", "Ga", "Ga", "Ga", "O", "O", "O", "O", "O", "O", "Ga", "Ga", "Ga", "Ga", "O", "O", "O", "O", "O", "O", "Ga", "Ga", "Ga", "Ga", "O", "O", "O", "O", "O", "O", "Ga", "Ga", "Ga", "Ga", "O", "O", "O", "O", "O", "O", "Ga", "Ga", "Ga", "Ga", "O", "O", "O", "O", "O", "O", "Ga", "Ga", "Ga", "Ga", "O", "O", "O", "O", "O", "O", "Ga", "Ga", "Ga", "Ga", "O", "O", "O", "O", "O", "O", "Ga", "Ga", "Ga", "Ga", "O", "O", "O", "O", "O", "O", "Ga", "Ga", "Ga", "Ga", "O", "O", "O", "O", "O", "O", "Ta", "Ta", "Ta", "Ta", "Ta", "Ta", "Ni", "Ni", "Ni", "Ni", "Ta", "Ta", "Ta", "Ta", "Ta", "Ta", "Ta", "Ta", "Ni", "Ni", "Ni", "Ni", "Ta", "Ta", "Ta", "Ta", "Ta", "Ta"], "cartesian_positions_angstrom": [[4.969, 1.467, -15.504], [2.527, 5.775, -15.462], [3.733, 7.988, -14.705], [1.215, 7.916, -14.71], [3.71, 3.592, -14.666], [1.228, 3.648, -14.692], [4.995, 5.779, -13.946], [2.43, 1.455, -13.902], [2.538, 7.155, -12.678], [-0.001, 2.774, -12.617], [2.488, 4.333, -12.521], [0.022, 0.054, -12.497], [0.826, 4.207, -11.2], [1.009, 7.212, -11.152], [3.292, 5.799, -11.234], [3.415, 8.336, -11.081], [3.526, 3.108, -11.064], [0.549, 1.522, -10.984], [2.498, 1.443, -10.936], [0.033, 5.754, -10.352], [2.495, 7.18, -9.69], [4.979, 2.901, -9.604], [1.733, 0.143, -9.01], [1.765, 2.767, -9.0], [3.968, 1.425, -8.976], [1.532, 5.748, -8.932], [4.239, 7.037, -8.926], [4.246, 4.477, -8.901], [0.006, 0.007, -8.171], [2.495, 4.308, -8.118], [2.495, 1.434, -7.637], [4.978, 5.761, -7.5], [0.762, 1.322, -6.757], [3.251, 2.999, -6.729], [3.473, 8.632, -6.74], [0.768, 7.325, -6.715], [0.98, 4.318, -6.698], [3.237, 5.629, -6.692], [-0.002, 2.866, -5.898], [2.5, 7.211, -5.889], [4.987, 0.005, -5.33], [2.492, 4.314, -5.297], [1.732, 8.508, -4.475], [4.232, 1.563, -4.48], [1.513, 2.878, -4.469], [4.227, 4.184, -4.47], [1.734, 5.884, -4.468], [4.011, 7.204, -4.474], [2.492, 1.439, -3.657], [0.0, 5.755, -3.657], [0.0, 2.878, -3.064], [2.492, 7.194, -3.064], [0.757, 4.445, -2.24], [3.249, 2.75, -2.24], [0.979, 1.439, -2.24], [3.249, 0.128, -2.24], [0.757, 7.066, -2.24], [3.471, 5.755, -2.24], [2.492, 4.316, -1.417], [0.0, 0.0, -1.417], [2.492, 1.439, -0.823], [0.0, 5.755, -0.823], [4.228, 1.311, 0.0], [1.736, 3.006, 0.0], [4.005, 4.316, 0.0], [1.736, 5.627, 0.0], [4.228, 7.322, 0.0], [1.513, 8.633, 0.0], [0.0, 2.878, 0.823], [2.492, 7.194, 0.823], [2.492, 4.316, 1.417], [4.984, 8.633, 1.417], [3.249, 5.884, 2.24], [0.757, 4.188, 2.24], [3.471, 2.878, 2.24], [0.757, 1.567, 2.24], [3.249, 8.505, 2.24], [0.979, 7.194, 2.24], [0.0, 5.755, 3.064], [2.492, 1.439, 3.064], [0.0, 2.878, 3.657], [2.492, 7.194, 3.657], [1.73, 2.764, 4.485], [4.236, 4.438, 4.5], [1.496, 5.758, 4.498], [4.223, 7.08, 4.485], [1.744, 0.122, 4.5], [3.988, 1.442, 4.498], [2.494, 4.327, 5.294], [4.986, 8.643, 5.295], [-0.023, 5.761, 5.904], [2.469, 1.445, 5.904], [3.218, 5.664, 6.662], [0.726, 1.347, 6.662], [3.201, 2.996, 6.744], [0.71, 7.313, 6.744], [3.463, 0.006, 6.804], [0.971, 4.323, 6.803], [4.916, 2.916, 7.555], [2.424, 7.232, 7.555], [2.445, 4.366, 8.126], [4.938, 0.05, 8.126], [4.187, 4.241, 8.928], [1.696, 8.558, 8.928], [4.687, 1.714, 9.02], [2.195, 6.03, 9.02], [1.94, 3.08, 9.493], [4.434, 7.396, 9.491], [3.914, 5.662, 10.527], [1.423, 1.346, 10.527], [1.292, 7.229, 10.56], [3.784, 2.912, 10.56], [3.858, 8.614, 11.758], [1.366, 4.297, 11.756], [2.598, 6.43, 12.577], [0.107, 2.113, 12.574], [0.084, 6.48, 12.635], [2.576, 2.161, 12.636], [1.389, 8.606, 13.388], [3.881, 4.29, 13.38], [3.819, 7.215, 14.789], [1.327, 2.9, 14.788], [1.34, 5.648, 14.773], [3.831, 1.332, 14.777], [3.835, 4.27, 16.15], [1.351, 8.582, 16.166], [0.098, 6.428, 16.955], [2.592, 2.109, 16.954], [2.591, 6.425, 16.96], [0.099, 2.108, 16.958], [3.844, 8.586, 17.768], [1.34, 4.27, 17.738], [1.339, 7.21, 19.136], [3.832, 2.893, 19.129], [3.829, 5.653, 19.142], [1.346, 1.321, 19.133]]}}], "notes_on_the_results": {"notes": ["in cell 1 one or more of the contact's atoms have at least four O neighbours, as in their oxide, which the mixed layer's thickness can miss; the barrier is that of this reacted interface", "in cell 1 the two interfaces together hold much more O than the semiconductor's formula gives, as the search could add and remove atoms; a real contact with less O to draw on could have another barrier", "at electron barriers under 0.27 eV the Fermi level is inside r²SCAN's own conduction band, whose electrons may hold the barrier up", "a negative interface energy may mean that the two crystals gain by reacting, or may come from where a free chemical potential was put in its range. The barrier is that of the arrangements found, and another search could give a different one", "the search could add or remove atoms at the chemical potentials given, as if from a reservoir, and the interface energy includes what that gained; had the two crystals been their only source, with pure elements left over, the same cells would give 0.42 J/m², or less if those elements reacted in turn"]}, "run_times": ["structure search with the learned potential PET-MAD, 2 runs (136 to 145 atoms): 756 to 906 s each on 16 vCPUs (AMD EPYC).", "r²SCAN relaxation in our DFT code (136 atoms): 1,261 s on 16 vCPUs (Intel Xeon).", "r²SCAN single point in our DFT code (136 atoms): 1,491 s on 16 vCPUs (Intel Xeon)."]}